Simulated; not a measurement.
{"formula": "CsPbVBr6", "space_group": "C2", "property": "magnetic ground state among collinear orders", "method": {"name": "r²SCAN+U+rVV10 (U = 1 eV on V)", "program": "dft", "known_error": "On oxides and halides with a U in our tests, it told rightly whether a magnet has a net moment or is an antiferromagnet in 158 of 184, missed measured ordered moments by 0.3 μB on average, and gave an order to 10 of 11 that really have none. Its competing phases and elements may have used any of our builds. Put on one zero, their energies agreed within 0.13 meV per atom in nine of ten, but about one magnetic run in fifty ended in another state."}, "notes": ["The moments are spins alone, and a site's is that within a sphere whose radius is about 0.4 of its atom's shortest bond.", "The values with spin–orbit coupling rest on a further run, with no atom moved and the spins started along c. All the others leave it out.", "In our tests on five chlorides and bromides, the gap in r²SCAN with a U was up to 1.5 eV too narrow.", "With a U, an order of the d orbitals can distort a crystal far more than it really does."], "caution": "Some of these results are doubtful; see the notes after them.", "values": {"magnetic_order": "ferromagnetic", "kind_of_order_is_decided_in_this_method": false, "net_moment_μB_per_formula_unit": 2.0, "magnetisation_T": 0.066, "site_moments_μB": {"V": 1.86}, "with_spin_orbit": {"sizes_of_spin_moments_μB": {"V": 1.86}, "net_spin_moment_μB_per_formula_unit": 2.0}, "without_it_on_the_same_k_points": {"sizes_of_spin_moments_μB": {"V": 1.86}, "net_spin_moment_μB_per_formula_unit": 2.0}, "list_of_orders": [{"order": "spins opposed in none of the V–V pairs at 7.21 Å, none at 7.32 Å and all at 7.72 Å", "energy_meV_per_magnetic_atom": 0.0}, {"order": "spins opposed in none of the V–V pairs at 7.21 Å, none at 7.32 Å and half at 7.72 Å", "energy_meV_per_magnetic_atom": 0.0}, {"order": "parallel spins", "energy_meV_per_magnetic_atom": 0}, {"order": "spins opposed in all of the V–V pairs at 7.21 Å, half at 7.32 Å and all at 7.72 Å", "energy_meV_per_magnetic_atom": 1.1}]}, "structure": {"cell": {"a": 7.213, "b": 12.746, "c": 7.717, "beta": 90.41}, "sites": [["Cs", "2a", 0, 0, 0], ["Pb", "2b", 0, 0.3361, 0.5], ["V", "2b", 0, 0.6668, 0.5], ["Br", "4c", 0.13, 0.524, 0.3003], ["Br", "4c", 0.1441, 0.8055, 0.302], ["Br", "4c", 0.2108, 0.171, 0.3059]], "relaxed_in": "r²SCAN+U+rVV10 (U = 1 eV on V)", "starting_structure": "a calculated one from the Alexandria database"}, "ground_state": {"method": "r²SCAN+U+rVV10", "program": "dft", "energy_above_hull_meV_per_atom": 79}, "notes_on_the_results": {"notes": ["By their coarse meshes of k-points, the list's energies can be several meV off.", "The crystal's relaxation began in space group P312 with 9 atoms in the primitive cell, and didn't keep that symmetry.", "The magnetic order is undecided, since the lowest states are too close to rank with confidence. One of them has opposed spins and no net moment, and the values are for another. The spins lie 7.2 Å or more apart and hardly couple, so they would be paramagnetic at all but the lowest temperatures.", "This is the lowest state found from nine collinear starts. The list's distances and energies, per V, are from rougher runs with fewer k-points, on the structure relaxed from parallel spins. With the full k-points, and relaxed only where that promised a gain, the best other state lies within 0.1 meV per V of it. In the rougher runs, an opposed order at +1.5 meV per V has a gap in r²SCAN+U+rVV10 that is 0.19 eV wider than parallel spins'. The list leaves out further states, from +1.1 up.", "The electrons with a U may settle in several states, and this is the lowest that a search found in this cell. The orbitals with a U have less symmetry than the starting structure, and the atoms were free to follow."]}}